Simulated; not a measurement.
{"formula": "Li2SnO3", "space_group": "C2/c", "property": "effective masses", "method": {"name": "r²SCAN without spin–orbit coupling or phonons, as the bare bands' conductivity masses, averaged over each edge's carriers at 300 K", "program": "The DFT code and BoltzTraP2 26.3.1", "known_error": "We have no test on bands as narrow as its holes', whose masses depend strongly on the functional, and whose real carriers often hop as small polarons, while in our tests the electrons' masses of 12 semiconductors were 8% off HSE06's."}, "notes": ["A carrier's mass is the harmonic mean over directions.", "The distance to the next band is the least at one k-point, among the states within 0.1 eV of the edge.", "Coordinates of k are in the reciprocal axes of the conventional cell.", "The remaining notes are on the crystal's structure and ground state.", "The gap in r²SCAN is typically 20 to 30% too narrow, by our tests."], "caution": "Some of these results are doubtful; see the notes after them.", "values": {"electron_mass_mₑ": 0.46, "electron_masses_by_direction_mₑ": {"along b": 0.43, "along a": 0.43, "normal to the ab plane": 0.53}, "electron_density_of_states_mass_mₑ": 0.45, "effective_density_of_conduction_states_at_300_K_per_cm3": 7.7e+18, "conduction_bottom_at": "Γ", "distance_to_the_next_conduction_band_eV": 0.95, "hole_mass_mₑ": 3.0, "hole_masses_by_direction_mₑ": {"along c": 2.0, "normal to the bc plane": 3.9, "along b": 4.4}, "hole_density_of_states_mass_mₑ": 12, "effective_density_of_valence_states_at_300_K_per_cm3": 1.1e+21, "valence_top_at": "zone-boundary point k = (0, 1, 0)", "distance_to_the_next_valence_band_eV": 0.0}, "structure": {"cell": {"a": 5.287, "b": 9.182, "c": 9.984, "beta": 100.33}, "sites": [["Li", "4c", 0.25, 0.25, 0], ["Li", "4e", 0, 0.5852, 0.25], ["Li", "8f", 0.2354, 0.4222, 0.4991], ["Sn", "4e", 0, 0.2497, 0.25], ["Sn", "4e", 0, 0.9172, 0.25], ["O", "8f", 0.1108, 0.0832, 0.1331], ["O", "8f", 0.1346, 0.4076, 0.1305], ["O", "8f", 0.1362, 0.2404, 0.6331]], "relaxed_in": "r²SCAN", "starting_structure": "a calculated one from the Materials Project"}, "ground_state": {"method": "r²SCAN", "program": "dft", "energy_above_hull_meV_per_atom": 0, "magnetic_order": "none"}, "notes_on_the_results": {"notes": ["A check of the slopes at some points suggests that the interpolation makes the holes about 8% too heavy."]}, "run_times": {"this_property": ["r²SCAN single point with band energies, 5 runs (24 atoms, 45 k-points): from 8 s (bands at 78 k-points) to 30 s (bands at 320 k-points) on 16 vCPUs (AMD EPYC), summing to 1.7 min.", "BoltzTraP2, band interpolation and Boltzmann transport (24 atoms, 10 bands, 595 irreducible k-points): 12 s on 4 vCPUs (AMD EPYC).", "Together these used 29 vCPU-minutes."]}}